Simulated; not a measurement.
{"title": "Diffusion of Ge through C49 TiSi₂, by Si vacancies", "series": ["Ge in silicides, on a non-metal's site", "Guests in C49 TiSi₂, on the Si site"], "method": "Plane-wave PAW DFT in our DFT code, in a neutral periodic cell of the ideal crystal, of fixed size, at 0 K, with no zero-point energy or spin–orbit coupling. The learned potential PET-OMat-S 1.0 proposed starting structures, and gives none of the values. r²SCAN relaxed them with quicker settings: a 2×2×2 k-mesh, a smearing of 0.2 eV, coarser grids, larger cores for a host's late metals, and plane waves that fade out around 390 eV. r²SCAN's energies are single points at those structures, on a 5×5×5 mesh (interpolated from a coarser one) with that cutoff at 390 eV and a search for lower electronic and magnetic states, and are extrapolated from a smearing of 0.1 eV to none. PBEsol, RPBE and optB86b-vdW gave single points on the coarse mesh, with spin only where r²SCAN has moments and with those structures stretched to each one's own lattice, and take r²SCAN's correction for the mesh.", "search": "The potential found 26 forms and tried 75 paths between them. r²SCAN then made 17 relaxations, screened the saddles that could matter by single points, and made 9 climbing-image elastic bands, from bent starts. No saddle's vibrations were calculated. The search allows one vacancy, within 4.8 Å of the guest, and at most one host atom on a wrong site, so it leaves out clusters of vacancies. This is diffusion through the perfect lattice, while in a real film grain boundaries are often much faster.", "definitions": "The migration barrier is the highest saddle of the lowest path found on which the guest can travel without end, over the defect's lowest form. The pair has to travel as a whole, so the vacancy must also get round the guest, or leave it and come back. A binding energy is positive where the two attract. The activation energies are the highest saddle over the lone guest on its site, with and without the cost of making the vacancy, and hold at low temperature while few guests are paired. But where a vacancy costs less than the binding energy, most guests on these sites are paired in equilibrium, so the one with equilibrium vacancies counts from the pair, and equals the migration barrier. Clusters aren't allowed for. A guest that prefers another sort of site has to pay that difference too. A removed host atom goes to a reservoir at either of two limits. Each is where the host meets that pure element (hexagonal close-packed Ti; diamond-cubic Si) or, if that comes first, where the other element's vacancies cost nothing. Each method has its own limits, which are named as in r²SCAN. These are outer bounds, which ignore antisites, the host's other compounds and any that the guest would form. A relaxation volume is by how much the defect would swell the crystal at a fixed shape (which the bulk modulus also assumes), and directions are on the conventional cell's three axes.", "known_errors": "Against measurements, the main method's activation energies with equilibrium vacancies, taken at a pure element's chemical potential or midway between the two and not at these records' narrower limits, were 51% off on average (2.25 eV, and at worst 101% too high, for Mo in MoSi₂) for 10 cases in TiC, ZrC, NbC, NiAl, MoSi₂, TiSi₂, CoSi₂ and TiN, and 9 were too high. That misses our mark for the values. The other functionals erred alike. The cell's size and the search's limits explain a part. The rest, which wasn't tested, is probably that real samples are off stoichiometry, and diffuse by clusters of defects or along boundaries. So diffusion in a real film may be many decades faster. The barrier wasn't checked apart from the other terms. In tests, a final mesh 1.6 times as dense moved 9 barriers by 0.01 eV on average (0.4% of their size, and 0.03 eV at most), and 21 vacancies' formation energies by 0.03 eV on average (1.4% of their size, and 0.13 eV at most). Cells of twice the size moved 14 barriers by 0.09 eV on average (3.0% of their size, and 0.39 eV at most), and 12 vacancies' formation energies by 0.07 eV on average (2.3% of their size, and 0.29 eV at most). VASP in our DFT code's place moved 7 barriers by 0.01 eV on average (0.3% of their size, and 0.02 eV at most), and 4 vacancies' formation energies by 0.01 eV on average (0.3% of their size, and 0.02 eV at most). The search can miss a lower path or form. Of 53 routes that a test searched again, twice as hard and with other potentials, 4 ended with a saddle or a resting form over 0.1 eV lower, and 2 with one that much higher, by up to 23% of the barrier. Binding energies are less sure in proportion. The denser mesh moved 7 of them by 0.03 eV on average (9% of their size, and 0.06 eV at most), and the larger cells moved 10 by 0.04 eV (10%, and 0.14 eV at most).", "host": {"name": "C49 TiSi₂", "structure": "ZrSi₂ type (C49)", "space_group": "Cmcm (63)", "r²SCAN lattice constants, Å": [3.527, 13.514, 3.565], "r²SCAN bulk modulus, GPa": 139, "supercell": "120 sites, at least 13.2 Å from their images", "formation energy, eV per atom": {"r²SCAN": -0.55, "PBEsol": -0.67, "RPBE": -0.52, "optB86b-vdW": -0.57}, "r²SCAN mean Bader charges, e": {"Ti": 1.25, "Si": -0.62}, "r²SCAN chemical potentials, in eV from the pure elements'": {"Ti-rich (where Si vacancies cost nothing)": {"Ti": -0.25, "Si": -0.71}, "Si-rich": {"Ti": -1.66, "Si": 0.0}}}, "values": {"migration barrier, eV": {"r²SCAN": 1.12, "PBEsol": 0.88, "RPBE": 0.93, "optB86b-vdW": 0.86}, "vacancy's formation energy, eV": {"against pure Si": {"r²SCAN": 0.71, "PBEsol": 1.14, "RPBE": 0.69, "optB86b-vdW": 0.88}, "Ti-rich (where Si vacancies cost nothing)": {"r²SCAN": 0.0, "PBEsol": 0.14, "RPBE": 0.0, "optB86b-vdW": 0.03}, "Si-rich": {"r²SCAN": 0.71, "PBEsol": 1.14, "RPBE": 0.69, "optB86b-vdW": 0.88}}, "activation energy with equilibrium vacancies, eV": {"Ti-rich (where Si vacancies cost nothing)": {"r²SCAN": 1.12, "PBEsol": 0.88, "RPBE": 0.93, "optB86b-vdW": 0.86}, "Si-rich": {"r²SCAN": 1.57, "PBEsol": 1.79, "RPBE": 1.39, "optB86b-vdW": 1.52}}, "binding energy of the lowest pair, eV": {"r²SCAN": 0.25, "PBEsol": 0.24, "RPBE": 0.23, "optB86b-vdW": 0.22}, "activation energy at a fixed concentration of vacancies, eV": {"r²SCAN": 0.86, "PBEsol": 0.65, "RPBE": 0.7, "optB86b-vdW": 0.64}, "the path's highest hop that moves the guest": {"in which": "the guest moves 2.15 Å", "its top over the lowest pair, eV": {"r²SCAN": 0.91, "PBEsol": 0.68, "RPBE": 0.69, "optB86b-vdW": 0.65}}, "directions": "That barrier is for travel within the (0 1 0) plane or any equivalent. A vacancy that goes further than 4.8 Å from the guest wasn't tried, and might open more directions at that barrier.", "migration barrier in all three dimensions (an upper bound), eV": {"r²SCAN": 2.08, "PBEsol": 2.0, "RPBE": 1.91, "optB86b-vdW": 1.92}, "agreement": "r²SCAN, PBEsol, RPBE and optB86b-vdW put the migration barrier from 0.86 to 1.12 eV, a spread of 23% of r²SCAN's value."}, "rates": {"about": "Each is log₁₀ of a rate in s⁻¹, as ν exp(−E/kT) with that functional's energy. ν is 4.9 THz, the frequency in a sine-shaped well of the limiting hop's r²SCAN height, length and mass. That leaves out the entropy and the number of equivalent hops, which can add two or more decades, and an error of 0.1 eV is 0.75 decades at 400 °C.", "one pair's passages over the highest saddle": {"100 °C": {"r²SCAN": -2.4, "PBEsol": 0.8, "RPBE": 0.2, "optB86b-vdW": 1.1}, "400 °C": {"r²SCAN": 4.3, "PBEsol": 6.1, "RPBE": 5.7, "optB86b-vdW": 6.3}, "800 °C": {"r²SCAN": 7.4, "PBEsol": 8.5, "RPBE": 8.3, "optB86b-vdW": 8.7}}}, "the lowest form, in r²SCAN": {"form": "The guest is on a site of Si, 0.37 Å from its centre. Empty site: Si (2.0 Å from the guest).", "guest's nearest atoms' distances, Å": {"Si": [2.39], "Ti": [2.57, 2.57, 2.64, 2.64, 2.81, 2.81]}, "guest's Bader charge, e": -0.98, "guest's Bader volume, Å³": 20.9, "guest's moment, μB": 0.0, "relaxation volume, Å³": -1.2, "atoms around the guest (x y z from it, Å)": "Si 0.00 1.30 2.01; Ti 1.81 -0.92 -1.57; Ti -1.81 -0.92 -1.57; Ti 1.81 1.91 0.28; Ti -1.81 1.91 0.28; Ti 1.76 -0.88 2.00; Ti -1.76 -0.88 2.00; Si 0.00 -0.02 -3.15; Si 0.00 -2.87 -1.56; Si 1.76 -2.86 0.22; Si -1.76 -2.86 0.22; Si 0.00 -2.87 1.99"}, "the highest saddle, in r²SCAN": {"on a hop in which": "an atom of Si moves 2.29 Å", "that atom's nearest atoms' distances, Å": {"Ti": [2.46, 2.46], "Si": [2.64, 2.73, 2.73, 2.81, 2.84], "Ge": [2.77]}, "guest's nearest atoms' distances, Å": {"Si": [2.52, 2.57, 2.6, 2.77, 3.06, 3.06, 3.19, 3.2], "Ti": [2.65, 2.68, 2.72, 2.73]}, "guest's Bader charge, e": -0.54, "guest's Bader volume, Å³": 17.4, "guest's moment, μB": 0.0, "relaxation volume, Å³": -2.1, "atoms around the guest (x y z from it, Å)": "Si 1.72 0.01 -1.85; Si -1.80 0.00 1.83; Si -1.84 0.02 -1.83; Ti 1.70 2.03 -0.09; Ti -0.12 -2.07 1.69; Ti -0.08 -1.99 -1.85; Ti -1.85 2.01 -0.05; Si 0.91 -0.03 2.61; Si -0.04 2.51 1.75; Si 1.70 -2.55 -0.05; Si -0.08 2.61 -1.84; Si -1.87 -2.60 -0.07; Si 3.39 0.01 0.00"}, "path": {"about": "Energies here are r²SCAN's with the quicker settings, over form A, which is the lowest with the final ones. These hops can be repeated without end, and each round advances the guest by 1.76 Å along [1 0 0] on average.", "forms": {"A": {"energy, eV": 0.0, "form": "The guest is on a site of Si, 0.37 Å from its centre. Empty site: Si (2.0 Å from the guest)."}, "B": {"energy, eV": 0.37, "form": "The guest is on a site of Si, 0.18 Å from its centre. Empty site: Si (2.3 Å from the guest)."}, "C": {"energy, eV": 0.58, "form": "The guest is on a site of Si, 0.02 Å from its centre. Empty site: Si (3.5 Å from the guest)."}}, "hops": [{"from": "B", "to": "C", "in which": "an atom of Si moves 2.29 Å", "top, eV": 1.09}, {"from": "C", "to": "B", "in which": "an atom of Si moves 2.29 Å", "top, eV": 1.09}, {"from": "B", "to": "B", "in which": "the guest moves 2.15 Å", "top, eV": 0.88}]}, "run_times": ["r²SCAN relaxation of the perfect supercell, in our DFT code (120 atoms): 64 s on 16 vCPUs (AMD EPYC).", "r²SCAN single points at the full cutoff, on the fine mesh with a search for lower electronic states, and on the coarse mesh, in our DFT code, 10 runs (119 to 120 atoms): 25 to 31 s each on one H100.", "single points in PBEsol, RPBE, optB86b-vdW, in our DFT code, 4 runs (119 to 120 atoms): 9 to 51 s each on one H100.", "relaxations of a reference crystal or molecule in each functional, in our DFT code, 8 runs (2 to 8 atoms): 5 to 69 s each on 8 vCPUs (AMD EPYC).", "a search for forms and paths with the learned potential PET-OMat-S 1.0, which only proposes structures (119 atoms): 408 s on 8 vCPUs (Intel Xeon).", "a stretch of the search for the lowest path, which is many r²SCAN relaxations and elastic bands, in our DFT code (119 atoms): 158 s on one H100.", "a search for single sites' forms with the learned potential PET-OMat-S 1.0, which only proposes structures, 2 runs (119 to 120 atoms): 127 to 196 s each on 4 vCPUs (AMD EPYC, Intel Xeon).", "r²SCAN relaxations of one site, in our DFT code, 2 runs (119 to 120 atoms): 97 to 323 s each on 8 vCPUs (AMD EPYC)."]}